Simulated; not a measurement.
{"formula": "Ag7CrF12", "space_group": "R-3", "property": "plasma frequency and Fermi velocity", "method": {"name": "r²SCAN+U (U = 1 eV on Cr)", "program": "The DFT code and BoltzTraP2 26.3.1", "known_error": "In our tests on 28 metals, its plasma frequencies missed the measured ones by 13% in the median and were mostly too high, most of all in the magnets Fe and FeSn, at 1.7 and 2.6 times the measured."}, "notes": ["BoltzTraP2 interpolated the bands from 366 irreducible k-points. The sums over the Fermi surface are at 300 K, without spin–orbit coupling. The plasma frequency is Drude's, unscreened. All electrons are taken to have one mean free path λ, which isn't calculated. Correlations that make electrons heavier are left out.", "These figures depend on the U, and this method can leave a real Mott insulator metallic.", "These are the figures of the magnetic order that is given, and can change much with that order.", "The remaining notes are on the crystal's structure and ground state.", "r²SCAN+U can choose the wrong magnetic order, or give one to a crystal that really has none."], "caution": "The crystal's structure or ground state is in some doubt; see the notes after the results.", "values": {"plasma_frequency_eV": 1.05, "rms_fermi_velocity_1e5_m_per_s": 1.48, "resistivity_times_mean_free_path_1e-16_ohm_m2": 67.0, "lowest_plasma_frequency_eV": 0.77, "highest_plasma_frequency_eV": 1.17, "resistivity_times_mean_free_path_along_best_axis_1e-16_ohm_m2": 55.4, "resistivity_times_mean_free_path_along_worst_axis_1e-16_ohm_m2": 115, "spin_polarisation_of_current_percent": 100}, "structure": {"cell": {"a": 12.777, "c": 6.186}, "sites": [["Ag", "3a", 0, 0, 0], ["Ag", "18f", 0.0241, 0.4407, 0.1833], ["Cr", "3b", 0, 0, 0.5], ["F", "18f", 0.0136, 0.4256, 0.6925], ["F", "18f", 0.0421, 0.9052, 0.3207]], "relaxed_in": "r²SCAN+U (U = 1 eV on Cr)", "starting_structure": "a calculated one from the Alexandria database"}, "ground_state": {"method": "r²SCAN+U", "program": "dft", "energy_above_hull_meV_per_atom": 66, "magnetic_order": "ferromagnetic"}, "notes_on_the_results": {"notes": ["The plasma frequency is 1.17 eV in the ab plane and 0.77 along c, with a root mean square of 1.05.", "The resistivity times λ is 55.4 × 10⁻¹⁶ Ω m² in the ab plane and 115 along c, with a harmonic mean of 67.0.", "The mean plasma frequency is 1.05 eV for the majority spin and 0.01 eV for the minority spin, which add in squares. In these sums the two spins have 0.28 and 0.00 states per eV and atom. With one relaxation time, the current's spin polarisation is 100%, in favour of the majority spin.", "The remaining notes are on the crystal's structure and ground state.", "The ground state's Fermi level lies about 0.3 eV below a gap of about 1.4 eV, with 2 holes between them for every 20 atoms.", "The crystal comes out as a metal with its U, which suits insulators: a U favours moments, and an order of charges or orbitals that would open a gap can be missed."]}, "run_times": {"this_property": ["r²SCAN+U single point with band energies, 6 runs (20 atoms, 320 k-points, spin-polarised): from 39 s (bands at 62 k-points) to 1.7 min (bands at 320 k-points) on 16 vCPUs (AMD EPYC), summing to 6.1 min.", "BoltzTraP2, band interpolation and Boltzmann transport, 3 runs (20 atoms, 9 bands): from 5 s (62 irreducible k-points) to 6 s (366 irreducible k-points) on 4 vCPUs (AMD EPYC), summing to 16 s.", "Together these used 99 vCPU-minutes."]}}